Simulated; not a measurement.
{"formula": "SrCaRu2Si2", "space_group": "P4mm", "property": "optical response and colour of a metal", "method": {"name": "r²SCAN", "program": "dft", "known_error": "In our tests on 21 metals, its reflectance near 633 nm missed the measured one by 4 percentage points in the median, but by 19 to 28 in copper, TiN and AuAl₂, and in an earlier test by 38 in VN."}, "notes": ["The spectrum is that of independent particles, without local fields or spin–orbit coupling. The free electrons' damping isn't calculated, but taken as 0.1 eV. The transitions between bands are smeared by 0.1 eV, and their lifetimes, which would smooth peaks and dips, are left out.", "A reflectance is a flat surface's at normal incidence, and the colour is that of its mirror reflection in daylight. They and ε are means over polarisations. The film is free-standing and has that mean ε, and the sunlight is AM1.5G. The sphere is far smaller than the wavelength, and a value for a range is a mean over photon energy. The dip is the lowest clear local minimum from 390 to 750 nm, and its place is only rough.", "The lowest plasmon is taken as the first energy at which ε₁ rises through zero with an ε₂ under 2, or under 5 if that zero is sharp. The strongest peak of energy loss can lie far higher. Over 8 eV ε₁ often grazes zero, so the plasmon can be many eV wide, and another zero could have counted. Its energy hasn't been tested against measurement."], "structure": {"cell": {"a": 4.273, "c": 7.052}, "sites": [["Sr", "1a", 0, 0, 0], ["Ca", "1b", 0.5, 0.5, 0.3704], ["Ru", "2c", 0.5, 0, 0.6669], ["Si", "1a", 0, 0, 0.5143], ["Si", "1b", 0.5, 0.5, 0.8237]], "relaxed_in": "r²SCAN", "starting_structure": "a calculated one from the Open Quantum Materials Database"}, "values": {"unscreened_plasma_energy_of_free_electrons_eV": 2.02, "least_unscreened_plasma_energy_over_polarisations_eV": 1.38, "polarisation_of_plasmon_and_onset": "across c", "lowest_plasmon_eV": 15.52, "interband_onset_eV": null, "reflectance_percent": {"450 nm": 37, "550 nm": 42, "633 nm": 36, "650 nm": 37}, "permittivity_at_633_nm": {"ε1": 4.1, "ε2": 11}, "dip_in_reflectance": {"wavelength_nm": 630, "reflectance_percent": 36}, "interband_ε2": {"0.5 eV": 1.2, "0.75 eV": 24, "1 eV": 43, "1.25 eV": 24, "1.5 eV": 17, "2 eV": 11, "3 eV": 8.4, "5 eV": 7.1}, "colour_CIELAB": {"L*": 70, "a*": -5, "b*": 4, "C*": 6}, "sunlight_absorbed_by_an_opaque_piece_percent": 52, "daylight_through_a_10_nm_film_percent": 37, "width_of_hyperbolic_range_eV": 0.05, "absorption_of_a_small_sphere_in_water_um2_per_um3": {"400 to 700 nm": 20, "700 to 1350 nm": 7.3}, "mean_interband_ε2_from_800_to_2500_nm": 24}, "ground_state": {"method": "r²SCAN", "program": "dft", "energy_above_hull_meV_per_atom": 8, "magnetic_order": "none"}, "notes_on_the_results": {"notes": ["The free electrons' plasma energy is 2.02 eV (2.3 across c and 1.4 along c). The plasmon is given for light polarised across c, where the crystal conducts best. That polarisation's ε₁ first rises through zero at 0.43 eV, but with an ε₂ of 7.8 that is too damped to count as a plasmon. The lowest zero that is sharp, or has little loss, is the plasmon at 15.52 eV. By axis, the lowest plasmons are: none under 8 eV (a zero at 0.43 eV is too damped) across c and 1.90 eV (a zero at 0.25 eV is too damped) along c.", "Up to 8 eV, the mean ε₂ of the transitions between bands has local peaks of 45 at 1.0 eV and 7.8 at 5.2 eV. For light polarised across c, the ε₂ of the transitions between bands is already over 1 at 0.3 eV, the lowest energy that is looked at, so no onset is given. A clear window, in which it stays under 1 just above the plasmon, is looked for only where the plasmon lies under 5 eV.", "At 633 nm, by axis, ε is 5.3 + 13i across c and 1.7 + 4.6i along c. Depending on the polarisation, it reflects 42% across c and 24% along c, a contrast of 18 points.", "Between 0.5 and 5 eV, a small sphere of it in water absorbs with its most prominent peak at 1.81 eV, where its cross-section for each volume is 20 μm² per μm³ and ε is −2.5 + 5.1i for the polarisation that absorbs most. By 5 eV that cross-section has risen further, to 51. The sphere's plasmon needs ε₁ near −3.5 and a small ε₂.", "From 0.3 eV, the lowest energy that is looked at, to 0.35 eV the crystal is hyperbolic: ε₁ is negative for one polarisation and positive for another, and in both larger in size than ε₂. The loss matters least at 0.31 eV, where ε is −26 + 21i across c and 11 + 8.0i along c. Its upper end is set by the negative ε₁, and just beyond it ε is −13 + 13i across c."]}, "run_times": {"this_property": ["r²SCAN single point with independent-particle optics (6 atoms, 486 k-points, 90 bands, k·p interpolation between the k-points): 65 s on 4 vCPUs (AMD EPYC)."]}}